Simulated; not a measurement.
{"formula": "MgNiGe2", "space_group": "Cmcm", "property": "plasma frequency and Fermi velocity", "method": {"name": "r²SCAN", "program": "The DFT code and BoltzTraP2 26.3.1", "known_error": "In our tests on 28 metals, its plasma frequencies missed the measured ones by 13% in the median and were mostly too high, most of all in the magnets Fe and FeSn, at 1.7 and 2.6 times the measured."}, "notes": ["BoltzTraP2 interpolated the bands from 770 irreducible k-points. The sums over the Fermi surface are at 300 K, without spin–orbit coupling. The plasma frequency is Drude's, unscreened. All electrons are taken to have one mean free path λ, which isn't calculated. Correlations that make electrons heavier are left out."], "values": {"plasma_frequency_eV": 5.25, "rms_fermi_velocity_1e5_m_per_s": 7.25, "resistivity_times_mean_free_path_1e-16_ohm_m2": 13.9, "lowest_plasma_frequency_eV": 4.79, "highest_plasma_frequency_eV": 5.54, "resistivity_times_mean_free_path_along_best_axis_1e-16_ohm_m2": 12.3, "resistivity_times_mean_free_path_along_worst_axis_1e-16_ohm_m2": 16.1}, "structure": {"cell": {"a": 3.715, "b": 9.338, "c": 7.196}, "sites": [["Mg", "4c", 0, 0.0648, 0.25], ["Ni", "4c", 0, 0.7848, 0.25], ["Ge", "8f", 0, 0.3556, 0.0448]], "relaxed_in": "r²SCAN", "starting_structure": "a calculated one from the Alexandria database"}, "ground_state": {"method": "r²SCAN", "program": "dft", "energy_above_hull_meV_per_atom": 85, "magnetic_order": "none"}, "notes_on_the_results": {"notes": ["The plasma frequency is 5.54 eV along c, 5.40 along b and 4.79 along a, with a root mean square of 5.25. On their own k-mesh, these sums have 0.31 states per eV and atom at the Fermi level.", "The resistivity times λ is 12.3 × 10⁻¹⁶ Ω m² along c, 13.9 along b and 16.1 along a, with a harmonic mean of 13.9."]}, "run_times": {"this_property": ["r²SCAN single point with band energies (8 atoms, 432 k-points, bands at 120 k-points): 19 s on 4 vCPUs (AMD EPYC).", "r²SCAN single point with band energies, 4 runs (8 atoms, 432 k-points): from 10 s (bands at 320 k-points) to 14 s (bands at 770 k-points) on 16 vCPUs, summing to 46 s.", "BoltzTraP2, band interpolation and Boltzmann transport, 3 runs (8 atoms, 5 bands): from 11 s (120 irreducible k-points) to 14 s (770 irreducible k-points) on 4 vCPUs (AMD EPYC), summing to 36 s.", "Together these used 16 vCPU-minutes."]}}